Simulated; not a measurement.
{"step": "HI* → H* + I*", "face": "TaSi₂(10-12)", "about": "Part of a network of reactions for the thermal atomic layer deposition of TaSi2 on itself. The slab was cut from the crystal at rev-vdW-DF2's lattice (a = 4.800, c = 6.586 Å), and is 7.6 Å thick, with its lowest 52% of atoms held and Si outermost. In rev-vdW-DF2 it had the lowest surface energy of 24 endings of 6 low-index faces that aren't polar, each in its smallest cell, at chemical potentials midway between those of the film's equilibria with its two neighbouring solids. In rev-vdW-DF2's tests of this slab with Cl, CO and an adatom, a finer k-mesh than the energies' moved an energy of adsorption by up to 0.009 eV (0.6%), a wider cell (where the site was the same) by 0.01 eV (0.7%), and more held layers by 0.06 eV (3.8%), where the percentages are of those energies' mean size.", "method": "Plane-wave PAW DFT in our DFT code. rev-vdW-DF2 made the structures and vibrations, from starts that learned potentials proposed, and r²SCAN+rVV10, optB88-vdW and RPBE are single points on those structures. optB88-vdW is close kin to rev-vdW-DF2, so their agreement shows little, and RPBE has no dispersion, so it binds large fragments too weakly. A star marks what is adsorbed. Each fragment is alone in its cell on a clean face, where a film that grows is crowded and rough. Energies are electronic, with no zero-point energy unless they say so. The slab is Ta27Si60, with its lowest 45 atoms held, in a cell of 1.53 nm² by 25 Å, with a dipole correction. Its k-mesh is 2×2 shifted for structures and 3×3 shifted for energies, which are extrapolated from a Gaussian smearing of 0.2 eV. Each energy had a search for lower electronic states. rev-vdW-DF2's also tested for a magnet, and the other methods have spin only where it found one. Wavenumbers are with the slab held still, so by the reduced mass the stretch of a bond to one of its atoms is too low, by up to about half where that atom is much the lighter. Reactants and products are each at their lowest found, and apart, from runs that aren't among those timed here. Free molecules and solids were relaxed in rev-vdW-DF2 too, in cells and meshes of their own, and each method has one cutoff for them and the slab. Atoms count as bonded within 1.22 times the sum of their covalent radii plus 0.1 Å, and hollows of different stacking aren't told apart.", "search": "The learned potential PET-MAD began 18 scans and 40 guesses with the bonds half made, and refined the lowest, which it also tried at 24 other places. Another learned potential climbed from 32 copies of the lowest tops. DFT tried 4 of the lowest paths, and a lower one may exist. Moves between sites and conformers are taken to be faster than the step. One calculator jumped between all these structures, which is the likely cause of any warning on its trajectory's energy.", "known_errors": ["Against 15 barriers of small molecules on Ru, Rh, Ir and NiAl, derived from measurements (three are those of functionals that match molecular beams, one of them RPBE), the mean absolute error was 0.41 eV (46% of the mean size) in rev-vdW-DF2, 0.50 (55%) in r²SCAN+rVV10, 0.35 (39%) in optB88-vdW and 0.16 (18%) in RPBE. On average rev-vdW-DF2 put the 7 from the gas 0.56 eV (77%) too low, the 5 splittings on the surface 0.29 eV (31%) too low and the 3 recombinations 0.28 eV (22%) too high. In rev-vdW-DF2, 29 differences between them of over 0.2 eV (0.87 on average) were 58% off, and 86% had the right sign. So rev-vdW-DF2 missed our pass mark (0.2 eV and 25%, with differences under 50% off and 85% right in sign). RPBE met it. Trends between faces are barely tested. No measured case had a halogen, a precursor or a large ligand, or was on Mo or a silicide.", "A random 162 steps were searched again on PET-MAD alone, about three times as hard and from another seed. In rev-vdW-DF2 its top was over 0.1 eV lower (about 14% of a typical barrier) in 24, and that much higher in 11. Only 10 of the lower ones were converged saddles that lead to the products, and those were at most 0.5 eV lower.", "As a test of the program alone, VASP made r²SCAN+rVV10 single points on the same structures for 1099 steps of smaller fragments without spin. Its barriers differed from our DFT code's by a mean 0.004 eV (0.6% of their mean size), and by at most 0.03."], "outcome": "The top is a saddle that was converged on DFT's forces, with a negative curvature along its mode. DFT relaxations from its two sides gave the structures before and after it. Those could stop at 0.05 eV/Å, so either may be a shelf and no true minimum.", "top_above_the_reactants_eV": {"rev-vdW-DF2": 0.04, "r²SCAN+rVV10": 0.04, "optB88-vdW": 0.05, "RPBE": 0.09, "range": "0.05 eV, of values near zero (0.01 eV without RPBE)"}, "top_above_the_free_molecule_eV": {"rev-vdW-DF2": -0.29, "r²SCAN+rVV10": -0.3, "optB88-vdW": -0.33, "RPBE": 0.13, "range": "0.46 eV, 175% of their mean size (0.04 eV without RPBE)", "signs": "differ, but only by RPBE's"}, "reaction_energy_eV": {"rev-vdW-DF2": -1.67, "r²SCAN+rVV10": -1.85, "optB88-vdW": -1.62, "RPBE": -1.26, "range": "0.59 eV, 37% of their mean size (0.23 eV without RPBE)", "signs": "agree"}, "rates": {"about": "By transition-state theory, at kT/h over the highest in free energy of the top and the two sides, with no tunnelling, diffusion or count of equivalent paths. Where two fragments meet, a constant is per site, and is to be multiplied by both coverages. The adsorbate's atoms vibrate harmonically on a rigid slab, with imaginary modes and those under 50 cm⁻¹ raised to that, which understates the entropy of what is loosely bound.", "°C": [200, 300, 400], "forward": {"rev-vdW-DF2_zero_point_change_to_the_top_eV": -0.02, "rev-vdW-DF2_prefactor_over_the_top_at_300_°C_per_s": "1.3e+12", "log10_rate_constant_per_s": {"rev-vdW-DF2": [11.8, 11.9, 11.9], "r²SCAN+rVV10": [11.9, 12.0, 12.0], "optB88-vdW": [11.8, 11.8, 11.9], "RPBE": [11.4, 11.5, 11.6], "range": [0.5, 0.5, 0.4], "range_without_RPBE": [0.1, 0.2, 0.1]}}, "backward": {"rev-vdW-DF2_zero_point_change_to_the_top_eV": -0.08, "rev-vdW-DF2_prefactor_over_the_top_at_300_°C_per_s": "1.1e+13", "log10_rate_constant_per_s": {"rev-vdW-DF2": [-4.5, -1.4, 0.8], "r²SCAN+rVV10": [-6.3, -2.9, -0.4], "optB88-vdW": [-4.0, -1.0, 1.1], "RPBE": [-0.5, 1.9, 3.6], "range": [5.8, 4.8, 4.0], "range_without_RPBE": [2.3, 1.9, 1.5]}}, "from_the_gas": {"about": "Of an ideal gas that is trapped at every collision, and then either leaves or takes this step, on 15 sites a nm².", "collisions_per_site_and_s_at_10_Pa": [7100.0, 6500.0, 6000.0], "log10_chance_per_collision": {"rev-vdW-DF2": [-0.1, -0.3, -0.5], "r²SCAN+rVV10": [-0.1, -0.3, -0.5], "optB88-vdW": [-0.1, -0.2, -0.3], "RPBE": [-4.0, -3.7, -3.5], "range": [3.9, 3.5, 3.2], "range_without_RPBE": [0.0, 0.1, 0.2]}}}, "in_rev-vdW-DF2": {"apart": {"HI*": "no bond to the slab", "H*": "H to 1 Si and 1 Ta", "I*": "I to 1 Si and 2 Ta"}, "along_the_path": {"before": {"eV_against_the_top_on_the_structures_mesh": -0.03, "parting_I1–H2_Å": 1.7, "bonded": "no bond to the slab"}, "top": {"eV_against_the_top_on_the_structures_mesh": 0.0, "parting_I1–H2_Å": 1.77, "bonded": "no bond to the slab"}, "after": {"eV_against_the_top_on_the_structures_mesh": -1.34, "parting_I1–H2_Å": 3.13, "bonded": "I to 1 Si and 2 Ta; H to 1 Si and 1 Ta"}}, "at_the_top": {"bonds_to_the_slab_Å": "none, and the nearest contact is 2.08 Å", "own_bonds_Å": {"I1–H2": 1.77}, "bader_charge_e": -0.22, "bader_charges_e": {"I1": -0.15, "H2": -0.06}, "work_function_eV": {"clean": 4.94, "with_it": 5.17}, "largest_move_of_a_slab_atom_Å": 0.04, "wavenumbers_cm-1": "31i 14 23 378 476 977", "structure_Å": "I1 0.00 0.00 2.62; H2 0.82 0.49 1.13"}}, "notes": ["No barrier was sought between the gas and its adsorbed state."], "notes_on_the_results": {"doubts": ["I* moves an atom of the slab by 1.39 Å, so it doesn't simply lie on the face as that was cut."]}, "run_times": ["a search for a fragment's poses with the learned potential PET-MAD (89 atoms): 207 s on 16 vCPUs (AMD EPYC).", "a search for a step's saddles with the learned potential PET-MAD (89 atoms): 1,189 s on 16 vCPUs (AMD EPYC).", "rev-vdW-DF2 search for a saddle and its ends in our DFT code, with the learned potential PET-MAD choosing the steps, 2 runs (89 atoms): 1,121 to 1,326 s each on 16 vCPUs (AMD EPYC).", "rev-vdW-DF2 relaxation of a slab in our DFT code (87 atoms): 36 s on 16 vCPUs (AMD EPYC).", "rev-vdW-DF2 single point on a slab in our DFT code, with a search for lower electronic states, 3 runs (87 to 89 atoms): 24 to 372 s each on 16 vCPUs (AMD EPYC).", "r²SCAN+rVV10 single point on a slab in our DFT code, with a search for lower electronic states, 2 runs (87 to 89 atoms): 135 to 314 s each on 16 vCPUs (AMD EPYC).", "optB88-vdW single point on a slab in our DFT code, with a search for lower electronic states, 2 runs (87 to 89 atoms): 43 to 109 s each on 16 vCPUs (AMD EPYC).", "RPBE single point on a slab in our DFT code, with a search for lower electronic states, 2 runs (87 to 89 atoms): 48 to 99 s each on 16 vCPUs (AMD EPYC).", "searches for saddles and their ends with a learned potential, and not DFT (89 atoms): 17 s on one shared H100.", "rev-vdW-DF2 force constants of an adsorbate by finite differences in our DFT code (89 atoms): 262 s on 16 vCPUs (AMD EPYC)."]}